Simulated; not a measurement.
{"formula": "MgZnS2", "space_group": "Pna2_1", "property": "surface energy and band edges", "of": {"face": "(1 1 0)", "terminations": ["MgS, with ZnS at 0.43 Å beneath it as cut", "MgS, with MgS at 0.40 Å beneath it as cut"]}, "method": {"name": "r²SCAN on a slab, with HSE06 for the band edges that are marked so", "program": "dft", "known_error": "In our tests on ten faces, ionisation energies were on average 0.4 eV off in HSE06 and 0.8 in r²SCAN, and up to 1.1 and 1.7 too low (MgO), and seven faces' affinities 0.3 and 0.4 eV off on average, and up to 0.9 and 1.2; the surface energy is untested."}, "notes": ["The cut breaks 6.1 Mg–S (2.44 to 2.45 Å) and 3.0 Zn–S (2.34 to 2.35 Å) bonds per nm², for the two new faces together.", "The slab's two sides differ, so its energy and stress are their means, and any pair of numbers is in the order of the terminations.", "The slab is bare and stoichiometric. A learned potential (PET-OMat) chose its cut and starting positions, from which r²SCAN relaxed it, with its middle held. A reconstruction may have been missed.", "The remaining notes are on the crystal's structure and ground state.", "The gap in r²SCAN is typically 20 to 30% too narrow, by our tests."], "structure": {"cell": {"a": 6.774, "b": 7.842, "c": 6.363}, "sites": [["Mg", "4a", 0.0871, 0.1236, 0], ["Zn", "4a", 0.0802, 0.6258, 0.0021], ["S", "4a", 0.0743, 0.6183, 0.3703], ["S", "4a", 0.091, 0.1321, 0.3857]], "relaxed_in": "r²SCAN", "starting_structure": "a calculated one from the Alexandria database", "slab": {"atoms": 48, "thickness_A": 15.4, "surface_cell": {"a": 6.36, "b": 10.36, "gamma": 90.0}}}, "values": {"mean_surface_energy_J_per_m2": 0.61, "ionisation_energy_eV": [6.45, 6.24], "electron_affinity_eV": [2.96, 2.74], "ionisation_energy_hse06_eV": [6.88, 6.67], "electron_affinity_hse06_eV": [2.85, 2.65], "mean_tensile_surface_stress_averaged_over_directions_N_per_m": 0.1, "outer_atoms_move_out_from_slab_middle_A": [{"Mg": -0.39, "S": 0.11}, {"Mg": -0.43, "S": 0.1}]}, "ground_state": {"method": "r²SCAN", "program": "dft", "energy_above_hull_meV_per_atom": 23, "magnetic_order": "none"}, "notes_on_the_results": {"notes": ["Another cut of this face gives 0.55 J/m², as the mean of its two sides."]}, "run_times": {"this_property": ["The learned potential PET-OMat, first guess at the structure, which DFT may not use (16 atoms): 8 s on 4 vCPUs (AMD EPYC).", "The learned potential PET-OMat, screening and relaxations of candidate slabs, 3 runs (at most 128 atoms): from 25 s (1 face) to 4.5 min (13 faces) on 16 vCPUs (AMD EPYC), summing to 5.6 min.", "r²SCAN relaxation in a fixed cell, 10 runs (cell with vacuum): from 10 s (32 atoms, 9 k-points, 4 steps) to 41 s (48 atoms, 9 k-points, 5 steps) on 16 vCPUs, summing to 4.1 min.", "r²SCAN single point, 12 runs (cell with vacuum): from 12 s (48 atoms, 8 k-points) to 32 s (48 atoms, 12 k-points) on 16 vCPUs, summing to 4.3 min.", "r²SCAN single point, 8 runs: from 15 s (16 atoms, 48 k-points) to 37 s (32 atoms, 4 k-points, cell with vacuum) on 4 vCPUs (Intel Xeon), summing to 3.5 min.", "r²SCAN single point with band energies, 5 runs (48 atoms, cell with vacuum): from 45 s to 73 s (both of those: 12 k-points, bands at 20 k-points) on 16 vCPUs, summing to 5.2 min.", "r²SCAN single point with band energies, 2 runs (16 atoms, bands at 1 k-point): 10 s (3×3×3 k-mesh) and 11 s (24 k-points) on 4 vCPUs (Intel Xeon).", "HSE06 single point, 6 runs: from 10 s (16 atoms, 3×3×3 k-mesh) to 45 s (32 atoms, 4 k-points, cell with vacuum) on 16 vCPUs, summing to 3.1 min.", "Together these used 6.2 vCPU-hours.", "These runs were for 5 cuts of its faces together."]}}